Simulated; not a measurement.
{"formula": "La3Ag2In4", "space_group": "C2/m", "property": "surface energy and work function", "of": {"face": "(0 1 0)", "termination": "La3Ag2In4, with La3Ag2In4 at 2.46 Å beneath it as cut"}, "method": {"name": "r²SCAN on a slab", "program": "dft", "known_error": "In our r²SCAN tests on four faces of Fe and Ni, work functions were 0.25 to 1.0 eV too low, and Fe's mean surface energy matched measurement; other magnets' are untested."}, "notes": ["The slab was started in the crystal's magnetic order, and no other was tried at the face.", "The surface stress is rough: in our test on one face of a metal, it went from 0.8 to 1.9 N/m with the mesh and the thickness.", "The cut breaks 16.1 La–In (3.35 to 3.57 Å), 8.1 La–Ag (3.38 to 3.45 Å), 4.0 Ag–In (2.84 Å) and 2.0 In–In (2.97 Å) bonds per nm², for the two new faces together.", "The slab is bare and stoichiometric. A learned potential (PET-OMat) chose its cut and starting positions, from which r²SCAN relaxed it. A reconstruction may have been missed, and no other thickness was tried."], "caution": "The crystal's structure or ground state is in some doubt; see the notes after the results.", "values": {"surface_energy_J_per_m2": 1.04, "work_function_eV": 3.66, "tensile_surface_stress_averaged_over_directions_N_per_m": 1.0, "outer_atoms_move_out_from_slab_middle_A": {"In": 0.13, "La": -0.09, "Ag": -0.14}}, "structure": {"cell": {"a": 11.604, "b": 4.928, "c": 9.397, "beta": 114.39}, "sites": [["La", "2a", 0, 0, 0], ["La", "4i", 0.3257, 0, 0.3481], ["Ag", "4i", 0.4002, 0, 0.7304], ["In", "4i", 0.0298, 0, 0.3626], ["In", "4i", 0.2585, 0, 0.917]], "relaxed_in": "r²SCAN", "starting_structure": "a calculated one from the Alexandria database", "slab": {"atoms": 45, "thickness_A": 12.3, "surface_cell": {"a": 9.4, "b": 11.53, "gamma": 66.5}}}, "ground_state": {"method": "r²SCAN", "program": "dft", "energy_above_hull_meV_per_atom": 6, "magnetic_order": "ferromagnetic"}, "notes_on_the_results": {"notes": ["The remaining notes are on the crystal's structure and ground state.", "DFT often gives a metal weak moments that the real one lacks, so this one's may not be real."]}, "run_times": {"this_property": ["The learned potential PET-OMat, first guess at the structure, which DFT may not use (9 atoms): 7 s on 4 vCPUs (AMD EPYC).", "The learned potential PET-OMat, screening and relaxations of candidate slabs, 3 runs (at most 96 atoms): from 36 s (1 face) to 4.4 min (15 faces) on 16 vCPUs, summing to 5.8 min.", "r²SCAN relaxation in a fixed cell, 5 runs (spin-polarised, cell with vacuum): from 55 s (18 atoms, 64 k-points, 4 steps) to 9.5 min (36 atoms, 24 k-points, 9 steps) on 16 vCPUs, summing to 20 min.", "r²SCAN single point, 9 runs: from 30 s (9 atoms, 968 k-points) to 4.0 min (18 atoms, 528 k-points, spin-polarised) on 16 vCPUs, summing to 20 min.", "Together these used 12 vCPU-hours.", "These runs were for 4 cuts of its faces together."]}}